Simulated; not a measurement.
{"property": "local vibrational modes of a defect", "host": "germanium", "formula": "Ge", "defect": "an interstitial O", "symbol": "O_i", "charge": "0", "space_group_of_the_host": "Fd-3m", "series": ["Local modes of an interstitial atom in germanium", "Local modes of O_i in germanium, by charge", "Local modes of O_i(0) across hosts"], "method": "Every value is calculated by DFT, and not measured, in the plane-wave PAW program VASP 6.6.1, and is in the meta-GGA r²SCAN unless it's under another method's name. The cell has 64 sites, on the measured lattice (at 298 K, doi:10.1107/S0021889875010965), with a shifted 2×2×2 k-mesh, a cutoff of 500 eV and the PAW files Ge_d and O_GW_new. Each run began with a rough one in PBEsol. The form and spin that it starts from were the lowest at this charge in HSE06, in a search of many sites, shapes and spins in our DFT code, on an earlier build, in which this charge is stable for some Fermi levels. That leaves out states whose carrier spreads into the host's bands. Such a search misses a lower form in about 4% of cases. r²SCAN relaxed that start, and moved the light atom (O#1) by ±0.02 Å along three axes. The other force constants began as the perfect supercell's in r²SCAN, with guessed springs for new bonds. Those that a local mode needs were then calculated, by further moves along it, until at least 95% of it lay along calculated moves. That analysis is by our own code. To compare methods, r²SCAN, the screened hybrid HSE06 and the GGAs PBEsol and RPBE were each set to relax the defect in a cell of 64 sites with one k-point, and to move it there along the highest of those modes, up to three (only the highest of a degenerate set), allowing for a small change in their shape. All keep that one lattice. Each method's own would change its values. There is no dispersion term, spin–orbit coupling, temperature or zero-point expansion of the lattice.", "lab_check": "For modes of heavier atoms, r²SCAN passed a check against 45 measured lines in semiconductors, with none in an oxide. It found no mode for one. Its harmonic values of the rest were 2.0% off on average and 9% at worst, and its changes between defects in one host were 8% off, with the right sign in 269 of the 270 that were over 3%. HSE06 was about 2% off, and PBEsol and RPBE 3 to 4% too low. Over both H and heavier atoms, 45 isotope shifts were 4.6% off. Most of the measured lines were read in abstracts, reviews and tables, and no mode in a gap of the host's bands was among them.", "known_error": "No larger cell was tried in this host. In silicon, a cell of this size with this k-mesh mostly gave wavenumbers up to 3% lower than one of 216 sites, and another structure for H beside Pt or Ag. Harder PAW files at 950 eV changed 115 defects' modes by 0.5% on average and 7% at most. Moving every atom changed three defects' by at most 0.2%. A mode near a band's edge can count as local in one cell and not in another, and one can be missed if it's weakly localised, above all in a gap, or if it lies mostly on a displaced neighbour. Under 1,000 cm⁻¹ HSE06's values, which come from its forces, are now and then rough. ", "definitions": "A local mode here lies outside the perfect crystal's phonon bands (over 1% above their top, or in a gap and 2.5% clear of them), and has at least 30% of its kinetic energy on the light atoms and their neighbours. The defect's other atoms may have modes of their own, which are given apart, and only where they were calculated and lie over 2% above the bands. The point group is that of the atoms within about 3 Å of the defect, to 0.05 Å. Modes that it makes degenerate are given as one, at their mean, since the cell's shape and its k-points can split them, and can lower the point group too. Wavenumbers are harmonic unless they're called anharmonic, and are for each element's commonest isotope. Whether a mode shows in infrared absorption or Raman scattering isn't calculated. A light atom's force constants and own wavenumbers are with every other atom held, along its three principal axes, and aren't lines of a spectrum. Its quartiles are those of the wavenumbers among which its kinetic energy along that axis is shared once all atoms move. Inside the host's bands these are rough, since they rest mostly on the perfect crystal's force constants, and are no sharp lines. A small v is a vacancy.", "structure_in_r²SCAN": {"shape": "One O lies between the sites, with 2 Ge at 1.77 to 1.78 Å. Of the host's other atoms, these have drawn apart: Ge–Ge from 2.45 to 3.30 Å.", "point_group": "C1, but within 0.15 Å of C2", "atoms_Å": {"O#1": "0.000 0.000 0.000", "Ge#2": "-1.402 -0.472 -0.982", "Ge#3": "0.496 1.427 0.931"}, "largest_force_left_eV/Å": 0.01}, "electrons_in_r²SCAN": {"net_spin_μB": 0, "least_gap_within_one_spin_at_the_k_point_eV": 0.84, "energies_of_other_net_spins_above_it_unrelaxed_with_64_sites_and_one_k_point_eV": {"2 μB": 0.94}}, "top_of_the_host's_phonon_bands_in_r²SCAN": "297 cm⁻¹, from the force constants of a perfect cell of 216 sites.", "local_modes": [{"r²SCAN_wavenumber_cm⁻¹": 852, "degeneracy": 1, "lies": "187% above the host's phonon bands", "motion": "O#1 moves to and fro between Ge#3 and Ge#2, lengthening one distance as it shortens the other: an asymmetric stretch.", "shares_of_its_kinetic_energy": {"O#1": 0.91, "Ge#3": 0.04, "Ge#2": 0.04}, "moves_for_a_longest_of_1": {"O#1": "-0.58 -0.58 -0.57", "Ge#2": "0.08 0.03 0.05", "Ge#3": "0.03 0.08 0.05"}, "changes_of_bonds_with_those_moves": {"O#1–Ge#3": 1.03, "O#1–Ge#2": -1.03}, "direction_of_O#1's_move": "0° from a ⟨111⟩ direction", "isotopes_in_r²SCAN": [{"change": "¹⁸O in place of ¹⁶O at O#1", "wavenumber_cm⁻¹": 807, "shift_cm⁻¹": -44.4}], "by_method_with_64_sites_and_one_k_point_cm⁻¹": {"r²SCAN": 847, "HSE06": 868, "PBEsol": 795, "RPBE": 775}, "methods'_range_as_%_of_their_mean": 11.3}, {"r²SCAN_wavenumber_cm⁻¹": 430, "degeneracy": 1, "lies": "45% above the host's phonon bands", "shares_of_its_kinetic_energy": {"O#1": 0.54, "Ge#2": 0.23, "Ge#3": 0.23}, "moves_for_a_longest_of_1": {"O#1": "0.69 -0.72 0.04", "Ge#2": "-0.25 -0.04 -0.16", "Ge#3": "0.05 0.26 0.15"}, "changes_of_bonds_with_those_moves": {"O#1–Ge#3": 0.67, "O#1–Ge#2": 0.67}, "direction_of_O#1's_move": "3° from a ⟨110⟩ direction", "isotopes_in_r²SCAN": [{"change": "¹⁸O in place of ¹⁶O at O#1", "wavenumber_cm⁻¹": 417, "shift_cm⁻¹": -12.9}], "by_method_with_64_sites_and_one_k_point_cm⁻¹": {"r²SCAN": 428, "HSE06": 427, "PBEsol": 419, "RPBE": 420}, "methods'_range_as_%_of_their_mean": 2.2}], "light_atoms_in_r²SCAN": [{"atom": "O#1", "neighbours_Å": {"Ge#3": 1.774, "Ge#2": 1.775}, "angle_between_them_°": 136, "principal_axes": [{"axis": "-0.58 -0.58 -0.57", "force_constant_eV/Å²": 39.0, "own_wavenumber_cm⁻¹": 814, "quartiles_cm⁻¹": [850, 850, 850]}, {"axis": "-0.69 0.72 -0.04", "force_constant_eV/Å²": 6.82, "own_wavenumber_cm⁻¹": 341, "quartiles_cm⁻¹": [190, 430, 430]}, {"axis": "-0.44 -0.37 0.82", "force_constant_eV/Å²": 0.62, "own_wavenumber_cm⁻¹": 103, "quartiles_cm⁻¹": [0, 110, 120]}]}], "bonds_by_method_with_64_sites_and_one_k_point_Å": {"mean from O#1 to Ge#3 and Ge#2": {"r²SCAN": 1.775, "HSE06": 1.763, "PBEsol": 1.786, "RPBE": 1.799}}, "host_crystal": {"primitive_cell_Å": ["0.0000 2.8289 -2.8289", "-2.8285 -2.8288 0.0000", "0.0000 2.8289 2.8289"], "supercell_matrices": {"64 sites": [[2, 4, 2], [2, 0, 2], [2, 0, -2]]}}, "run_times": ["r²SCAN relaxation, force constants and local modes, in VASP, in the small cell, on a 2×2×2 k-mesh (65 atoms): 3,535 s on 32 vCPUs (AMD EPYC).", "r²SCAN relaxation and displacements, in VASP, in the small cell (65 atoms): 2,003 s on 16 vCPUs (AMD EPYC).", "HSE06 relaxation and displacements, in VASP, in the small cell (65 atoms): 5,157 s on 32 vCPUs (AMD EPYC).", "PBEsol relaxation and displacements, in VASP, in the small cell (65 atoms): 945 s on 16 vCPUs (AMD EPYC).", "RPBE relaxation and displacements, in VASP, in the small cell (65 atoms): 704 s on 16 vCPUs (AMD EPYC).", "r²SCAN single point at another spin, in VASP, in the small cell (65 atoms): 248 s on 32 vCPUs (Intel Xeon)."]}